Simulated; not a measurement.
{"formula": "CdAlSbTe", "space_group": "R3m", "property": "point defect", "of": {"defect": "Te on Sb's site"}, "method": {"name": "HSE06 supercell at one k-point, with the atoms held where r²SCAN+rVV10 left them after a search in PBEsol, and corrected for its size", "program": "VASP 6.6.1, with our DFT code for the band gap and the permittivities, and pydefect 0.10.1 for the correction", "known_error": "This sort of defect wasn't checked systematically, but donors' levels deeper than 0.1 eV were 0.3 eV from measured ones on average, and anion vacancies' 0.5 eV."}, "notes": ["Charges from +1 to −1 were calculated, in a supercell of 48 atoms whose images lie 11.8 Å apart. There, at one mean-value k-point, away from Γ, VASP relaxed 13 defect structures with PBEsol, and then, with r²SCAN+rVV10, the best at each charge that the defect held. A relaxation stops, often at its first step in the second functional, once it is predicted to gain under 4 meV more in the first or 8 meV in the second, and that gain is counted. One that runs out of steps may have up to 50 meV left. The size correction (after Kumagai and Oba) uses a static permittivity of 11.0 to 11.6 by axis.", "Only the nearest neighbours are listed, so longer bonds may be left out.", "A shallow level's depth isn't the hybrid's own, since the model takes its mass and permittivity from the study in r²SCAN.", "The remaining notes are on the crystal's structure and ground state.", "The gap in r²SCAN+rVV10 is typically 20 to 30% too narrow, by our tests.", "With spin–orbit coupling a gap in r²SCAN+rVV10 is usually too narrow, so it needn't be nearer the real one than the gap without."], "values": {"host_band_gap_eV": 1.78, "stable_charges": [1, 0], "transition_levels": [{"charges": "+1/0", "above_valence_band_eV": 1.77, "below_conduction_band_eV": 0.01, "kind": "shallow donor"}]}, "structure": {"cell": {"a": 4.44, "c": 22.177}, "sites": [["Cd", "3a", 0, 0, 0], ["Al", "3a", 0, 0, 0.4946], ["Sb", "3a", 0, 0, 0.1249], ["Te", "3a", 0, 0, 0.614]], "relaxed_in": "r²SCAN+rVV10", "starting_structure": "a calculated one from the Materials Project"}, "ground_state": {"method": "r²SCAN+rVV10", "program": "our DFT code", "energy_above_hull_meV_per_atom": 15, "magnetic_order": "none"}, "notes_on_the_results": {"notes": ["VASP then ran HSE06 on three of the defect's structures and on the perfect cell, with the atoms held. Those are the states that were stable in r²SCAN or might become so, and the hybrid hasn't tested any other charge. The valence-band top is the perfect cell's highest level, moved by r²SCAN's step from its k-point to the true top, and the gap of 1.8 eV is HSE06's by our DFT code. These values leave out spin–orbit coupling, which narrows the ground state's gap by 0.23 eV.", "As the Fermi level rises through the gap, the defect's charge goes from +1 to 0. (+1/0) is shallow: no deeper state of its electron was found, and a hydrogen-like model with a calculated band mass of 0.12 free-electron masses binds it by roughly 0.013 eV. No negative state was found to be stable in the gap (though the crossing (+1/−1) lies only 0.14 eV inside the conduction band).", "Counting from the valence-band top, the study from r²SCAN+rVV10's energies, in the same gap, has (+1/0) shallow, about 0.013 eV from the conduction-band bottom by a hydrogen-like model.", "At a charge of +1, it has 3 Al at 2.78 Å and 1 Cd at 2.90 Å, where Sb had 3 Al at 2.69 Å and 1 Cd at 2.77 Å."]}, "run_times": {"this_property": ["Our DFT code, r²SCAN single point, 2 runs (4 atoms): 2 s (75 k-points) and 7 s (338 k-points) on 4 vCPUs.", "Our DFT code, r²SCAN single point with band energies, 3 runs (4 atoms): from 3 s (75 k-points, bands at 3 k-points) to 14 s (196 k-points, bands at 4 k-points) on 4 vCPUs (AMD EPYC), summing to 23 s.", "Our DFT code, HSE06 single point with band energies (4 atoms, 75 k-points, bands at 1 k-point): 25 s on 16 vCPUs (AMD EPYC).", "Our DFT code, r²SCAN DFPT Γ-point phonons, permittivity and Born charges with their ground state (4 atoms, 108 k-points, 432-point k-mesh for the density and further k-points of its own for the field's response): 3.5 min on 4 vCPUs (Intel Xeon).", "pydefect, finite-size charge corrections, 15 runs: 2 to 3 s each on 4 vCPUs, summing to 32 s.", "Its runs, timed or not, include those on the perfect crystal, and the semilocal search for the defect's structures."]}}